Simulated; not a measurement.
{"step": "HCN* → CH* + N*", "covered_by": "Si*, 12 in the cell, or 7.9 a nm²", "face": "TaSi₂(10-12)", "about": "Part of a network of reactions for the thermal atomic layer deposition of TaSi2 on itself. The slab was cut from the crystal at rev-vdW-DF2's lattice (a = 4.800, c = 6.586 Å), and is 7.6 Å thick, with its lowest 52% of atoms held and Si outermost. In rev-vdW-DF2 it had the lowest surface energy of 24 endings of 6 low-index faces that aren't polar, each in its smallest cell, at chemical potentials midway between those of the film's equilibria with its two neighbouring solids. In rev-vdW-DF2's tests of this slab with Cl, CO and an adatom, a finer k-mesh than the energies' moved an energy of adsorption by up to 0.009 eV (0.6%), a wider cell (where the site was the same) by 0.01 eV (0.7%), and more held layers by 0.06 eV (3.8%), where the percentages are of those energies' mean size.", "method": "Plane-wave PAW DFT in our DFT code. rev-vdW-DF2 made the structures and vibrations, from starts that learned potentials proposed, and r²SCAN+rVV10, optB88-vdW and RPBE are single points on those structures. optB88-vdW is close kin to rev-vdW-DF2, so their agreement shows little. RPBE has no dispersion, so it binds large fragments too weakly, to the slab and to each other. A star marks what is adsorbed. Energies are electronic, with no zero-point energy unless they say so. PET-MAD ran with D3 dispersion. The slab is Ta27Si60, with its lowest 45 atoms held, in a cell of 1.53 nm² by 25 Å, with a dipole correction. Its k-mesh is 2×2 shifted for structures and 3×3 shifted for energies, which are extrapolated from a Gaussian smearing of 0.2 eV. Each energy had a search for lower electronic states. rev-vdW-DF2's also tested for a magnet, and the other methods have spin only where it found one. In a bond or a structure the slab's atoms are marked (s) and the layer's (l), and z is from the slab's highest atom under the layer alone. Atoms count as bonded within 1.22 times the sum of their covalent radii plus 0.1 Å, and hollows of different stacking aren't told apart. Wavenumbers are with the slab held still, so by the reduced mass the stretch of a bond to one of its atoms is too low, by up to about half where that atom is much the lighter. The layer is held still too, so the stretch of a heavy atom's bond to one of its light atoms can be several times too low. The layer serves as the surface. Its atoms stay near their places in the lowest arrangement found in which all touch the slab, and none of the slab's moves by over about 1.8 Å. Each energy is taken against that layer alone. Whatever the equation names is added to the whole layer. Whether such a layer would form, or last at a process's temperature, isn't tested here. Each reactant and product is at its lowest found, in a cell of its own with the whole layer.", "the_layer_alone_in_rev-vdW-DF2": {"copies_by_their_bonds": {"Si to 2 Si and 2 Ta": 6, "Si to 2 Si and 1 Ta": 3, "Si to 3 Si and 1 Ta": 3}, "contacts_of_bonding_length_between_copies": {"Si–Si": 12}}, "search": "The learned potential PET-MAD began 18 scans and 40 guesses with the bonds half made, and refined the lowest. DFT tried 2 of its lowest paths, and a lower one may exist. Moves between sites are taken to be faster than the step.", "known_errors": ["Against 15 barriers of small molecules on Ru, Rh, Ir and NiAl, derived from measurements (three are those of functionals that match molecular beams, one of them RPBE), the mean absolute error was 0.41 eV (46% of the mean size) in rev-vdW-DF2, 0.50 (55%) in r²SCAN+rVV10, 0.35 (39%) in optB88-vdW and 0.16 (18%) in RPBE. On average rev-vdW-DF2 put the 7 from the gas 0.56 eV (77%) too low, the 5 splittings on the surface 0.29 eV (31%) too low and the 3 recombinations 0.28 eV (22%) too high. In rev-vdW-DF2, 29 differences between them of over 0.2 eV (0.87 on average) were 58% off, and 86% had the right sign. So rev-vdW-DF2 missed our pass mark (0.2 eV and 25%, with differences under 50% off and 85% right in sign). RPBE met it. Trends between faces are barely tested. No measured case had a halogen, a precursor or a large ligand, or was on Mo or a silicide.", "That check is of clean faces. Among spectators only two values were checked, water's binding among O on Ru and CO's barrier to burning among O on Rh (with 0.44 of a layer, against the measured 0.5), and the mean absolute error was 0.18 eV (20% of the mean size) in rev-vdW-DF2, 0.33 (37%) in r²SCAN+rVV10, 0.18 (21%) in optB88-vdW and 0.27 (30%) in RPBE. These are too few for a pass.", "A lower arrangement may exist. A fragment that is no step's reactant has seldom had such a start.", "Of 161 random states and tops on covered faces, a search twice as long from another seed found one lower by over 0.1 eV for 29 (18%), by 1.12 eV at most, and only a higher one for 25. It found one for 1 of the 2 that had none.", "In 14 random cases with no spin in the narrower cells, VASP's r²SCAN+rVV10 gave the saddles' heights over their two ends within 0.008 eV of this program's on average (1.0% of their mean size), and 0.04 eV at worst."], "outcome": "The top is a saddle that was converged on DFT's forces, with a negative curvature along its mode. DFT relaxations from its two sides gave the structures before and after it. Those could stop at 0.05 eV/Å, so either may be a shelf and no true minimum.", "top_above_the_reactants_eV": {"covered": {"rev-vdW-DF2": 1.11, "r²SCAN+rVV10": 1.02, "optB88-vdW": 1.11, "RPBE": 1.2, "range": "0.18 eV, 16% of their mean size (0.09 eV without RPBE)"}, "clean": {"rev-vdW-DF2": 0.87, "r²SCAN+rVV10": 0.92, "optB88-vdW": 0.83, "RPBE": 0.86}}, "top_above_the_free_molecule_eV": {"covered": {"rev-vdW-DF2": -0.42, "r²SCAN+rVV10": -0.67, "optB88-vdW": -0.36, "RPBE": 0.43, "range": "1.10 eV, 234% of their mean size (0.31 eV without RPBE)", "signs": "differ, but only by RPBE's"}, "clean": {"rev-vdW-DF2": -1.21, "r²SCAN+rVV10": -1.3, "optB88-vdW": -1.2, "RPBE": -0.39}}, "top_above_the_products_eV": {"covered": {"rev-vdW-DF2": 1.95, "r²SCAN+rVV10": 2.11, "optB88-vdW": 2.13, "RPBE": 2.01, "range": "0.18 eV, 9% of their mean size (0.18 eV without RPBE)"}, "clean": {"rev-vdW-DF2": 1.83, "r²SCAN+rVV10": 1.96, "optB88-vdW": 1.88, "RPBE": 1.78}}, "reaction_energy_eV": {"covered": {"rev-vdW-DF2": -0.84, "r²SCAN+rVV10": -1.08, "optB88-vdW": -1.02, "RPBE": -0.81, "range": "0.27 eV, 29% of their mean size (0.24 eV without RPBE)", "signs": "agree"}, "clean": {"rev-vdW-DF2": -0.96, "r²SCAN+rVV10": -1.03, "optB88-vdW": -1.06, "RPBE": -0.91}}, "rise_of_the_top_from_the_clean_face_eV": {"rev-vdW-DF2": 0.79, "r²SCAN+rVV10": 0.63, "optB88-vdW": 0.84, "RPBE": 0.82, "range": "0.21 eV, 27% of their mean size (0.21 eV without RPBE)", "signs": "agree"}, "rates": {"about": "By transition-state theory, at kT/h over the highest in free energy of the top and the two sides, with no tunnelling, diffusion or count of equivalent paths. Where two fragments meet, a constant is per site, and is to be multiplied by both coverages. The adsorbate's atoms vibrate harmonically on a rigid slab, with imaginary modes and those under 50 cm⁻¹ raised to that, which understates the entropy of what is loosely bound. They leave out the layer's own vibrations and the entropy of its arrangements.", "°C": [200, 300, 400], "forward": {"rev-vdW-DF2_zero_point_change_to_the_top_eV": -0.06, "rev-vdW-DF2_prefactor_over_the_top_at_300_°C_per_s": "7.1e+12", "log10_rate_constant_per_s": {"rev-vdW-DF2": [1.7, 3.7, 5.1], "r²SCAN+rVV10": [2.6, 4.4, 5.7], "optB88-vdW": [1.7, 3.7, 5.1], "RPBE": [0.7, 2.9, 4.4], "range": [1.9, 1.5, 1.3], "range_without_RPBE": [0.9, 0.7, 0.6]}}, "backward": {"rev-vdW-DF2_zero_point_change_to_the_top_eV": -0.05, "rev-vdW-DF2_prefactor_over_the_top_at_300_°C_per_s": "1.0e+13", "log10_rate_constant_per_s": {"rev-vdW-DF2": [-7.4, -3.8, -1.2], "r²SCAN+rVV10": [-9.0, -5.1, -2.4], "optB88-vdW": [-9.2, -5.3, -2.5], "RPBE": [-8.0, -4.3, -1.7], "range": [1.8, 1.5, 1.3], "range_without_RPBE": [1.8, 1.5, 1.3]}}, "from_the_gas": {"about": "Of an ideal gas that is trapped at every collision, and then either leaves or takes this step, on 15 sites a nm².", "collisions_per_site_and_s_at_10_Pa": [16000.0, 14000.0, 13000.0], "log10_chance_per_collision": {"rev-vdW-DF2": [-0.3, -0.8, -1.2], "r²SCAN+rVV10": [0.0, 0.0, -0.1], "optB88-vdW": [-0.7, -1.2, -1.6], "RPBE": [-9.1, -8.2, -7.6], "range": [9.1, 8.2, 7.5], "range_without_RPBE": [0.7, 1.2, 1.5]}}}, "in_rev-vdW-DF2": {"apart": {"HCN*": "C to 1 Si and 1 Ta; N to 1 Si and 1 Ta", "CH*": "C to 3 Si", "N*": "N to 2 Si and 1 Ta"}, "along_the_path": {"before": {"eV_against_the_top_on_the_structures_mesh": -0.9, "parting_C1–N3_Å": 1.47, "bonded": "C to 2 Si; N to 3 Si"}, "top": {"eV_against_the_top_on_the_structures_mesh": 0.0, "parting_C1–N3_Å": 2.17, "bonded": "C to 2 Si; N to 3 Si"}, "after": {"eV_against_the_top_on_the_structures_mesh": -1.48, "parting_C1–N3_Å": 3.79, "bonded": "C to 3 Si; N to 3 Si"}}, "at_the_top": {"bonds_to_the_slab_Å": {"C1–Si(l)": [1.86, 1.89], "N3–Si(l)": [1.84, 1.85], "N3–Si(s)": [1.85]}, "own_bonds_Å": {"C1–H2": 1.1}, "bader_charge_e": -3.2, "bader_charges_e": {"C1": -1.32, "H2": 0.08, "N3": -1.97}, "work_function_eV": {"the_layer_alone": 4.83, "with_it": 4.61}, "wavenumbers_cm-1": "392i 336 468 546 590 608 720 896 3057", "structure_Å": "C1 0.00 0.00 1.81; H2 0.08 -0.07 2.90; N3 0.72 -1.97 1.25; Si(l) 1.14 0.95 0.64; Si(l) -1.52 -0.03 0.73; Si(s) 0.19 -1.66 -0.50; Si(l) 2.55 -2.00 0.98; Si(l) -0.18 -3.57 1.38"}}, "notes_on_the_results": {"doubts": ["N* moves an atom of the slab or the layer by 0.9 Å, so it doesn't simply lie on the face as that was cut.", "N* on the clean face moves an atom of the slab by 0.77 Å, so it doesn't simply lie on the face as that was cut."]}, "run_times": ["a search for a fragment's layers with the learned potential PET-MAD (120 atoms): 3,167 s on 16 vCPUs (AMD EPYC).", "anneals by molecular dynamics, and relaxations with a learned potential, and not DFT (99 atoms): 112 s on one shared H100.", "relaxations with a learned potential, and not DFT (99 atoms): 1 s on one shared H100.", "rev-vdW-DF2 relaxation of a slab in our DFT code, 5 runs (99 atoms): 76 to 320 s each on 16 vCPUs (AMD EPYC, Intel Xeon).", "rev-vdW-DF2 single point on a slab in our DFT code, with a search for lower electronic states, 4 runs (99 to 102 atoms): 78 to 406 s each on 16 vCPUs (AMD EPYC, Intel Xeon).", "a search for a fragment's poses with the learned potential PET-MAD (102 atoms): 308 s on 16 vCPUs (Intel Xeon).", "a search for a step's saddles with the learned potential PET-MAD (102 atoms): 1,300 s on 16 vCPUs (Intel Xeon).", "rev-vdW-DF2 search for a saddle and its ends in our DFT code, with the learned potential PET-MAD choosing the steps (102 atoms): 2,692 s on 16 vCPUs (Intel Xeon).", "r²SCAN+rVV10 single point on a slab in our DFT code, with a search for lower electronic states, 2 runs (99 to 102 atoms): 214 to 668 s each on 16 vCPUs (AMD EPYC, Intel Xeon).", "optB88-vdW single point on a slab in our DFT code, with a search for lower electronic states, 2 runs (99 to 102 atoms): 87 to 121 s each on 16 vCPUs (AMD EPYC).", "RPBE single point on a slab in our DFT code, with a search for lower electronic states, 2 runs (99 to 102 atoms): 75 to 118 s each on 16 vCPUs (Intel Xeon).", "rev-vdW-DF2 force constants of an adsorbate by finite differences in our DFT code (102 atoms): 490 s on 16 vCPUs (AMD EPYC)."]}